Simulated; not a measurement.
{"formula": "Cd2PCl", "space_group": "I-42d", "property": "effective masses", "method": {"name": "r²SCAN+rVV10 without spin–orbit coupling or phonons, as the bare bands' conductivity masses, averaged over each edge's carriers at 300 K", "program": "The DFT code and BoltzTraP2 26.3.1", "known_error": "In our tests against HSE06 with spin–orbit coupling, r²SCAN's mean masses were 8% off for the electrons of 12 semiconductors and 13% off for the holes of nine, which were mostly too light."}, "notes": ["A carrier's mass is the harmonic mean over directions.", "The distance to the next band is the least at one k-point, among the states within 0.1 eV of the edge.", "Coordinates of k are in the reciprocal axes of the conventional cell.", "The remaining notes are on the crystal's structure and ground state.", "The gap in r²SCAN+rVV10 is typically 20 to 30% too narrow, by our tests."], "structure": {"cell": {"a": 5.891, "c": 12.587}, "sites": [["Cd", "8d", 0.2015, 0.25, 0.125], ["P", "4a", 0, 0, 0], ["Cl", "4b", 0, 0, 0.5]], "relaxed_in": "r²SCAN+rVV10", "starting_structure": "a calculated one from the Alexandria database"}, "values": {"electron_mass_mₑ": 0.18, "electron_masses_by_direction_mₑ": {"in the ab plane": 0.17, "along c": 0.19}, "electron_density_of_states_mass_mₑ": 0.17, "effective_density_of_conduction_states_at_300_K_per_cm3": 1.8e+18, "conduction_bottom_at": "Γ", "distance_to_the_next_conduction_band_eV": 1.82, "hole_mass_mₑ": 1.8, "hole_masses_by_direction_mₑ": {"in the ab plane": 2.2, "along c": 1.3}, "hole_density_of_states_mass_mₑ": 4.9, "effective_density_of_valence_states_at_300_K_per_cm3": 2.8e+20, "valence_top_at": "near k = (0.33, 0.33, 0)", "distance_to_the_next_valence_band_eV": 0.0}, "ground_state": {"method": "r²SCAN+rVV10", "program": "dft", "energy_above_hull_meV_per_atom": 61, "magnetic_order": "none"}, "run_times": {"this_property": ["r²SCAN+rVV10 single point with band energies, 3 runs (8 atoms, 75 k-points): from 10 s (bands at 1 k-point) to 15 s (bands at 51 k-points) on 4 vCPUs (Intel Xeon), summing to 37 s.", "r²SCAN+rVV10 single point with band energies, 4 runs (8 atoms, 75 k-points): from 15 s (bands at 251 k-points) to 30 s (bands at 320 k-points) on 16 vCPUs (Intel Xeon), summing to 88 s.", "BoltzTraP2, band interpolation and Boltzmann transport (8 atoms, 4 bands, 481 irreducible k-points): 11 s on 4 vCPUs (Intel Xeon).", "Together these used 27 vCPU-minutes."]}}